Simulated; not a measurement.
{"subject": "Segregation of Ag to the coincidence interface of Mo(110) with two sheets of graphene", "series": ["Guests at the coincidence interface of Mo(110) with two sheets of graphene, in which the guest changes", "Ag at the interfaces of Mo (bcc), in which the other material or the faces that meet changes"], "method": "Plane-wave PAW r²SCAN+rVV10, at a cutoff of 450 eV, with no spin–orbit coupling, zero-point energy or entropy. The periodic cell has 184 sites and one guest for every 1.12 nm² of the interface, 10.4 Å from its images. Its size is fixed, and its second interface, whose atoms are held, is 13.3 Å away across the Mo. The learned potential PET-MAD proposed forms at the interface from 47 starts. r²SCAN+rVV10 relaxed 7 of those forms, mostly the likeliest to be lowest. The perfect crystal, in a cell of 128 sites, was searched likewise. The starts had the guest both on sites and in holes, and an atom that it replaces goes to the perfect crystal. A guest beside a vacancy wasn't tried, and a large one may lie lower there. Nor was it tried on the sites of the C or inside that, where it may lie lower. Relaxations ran to 0.015 eV/Å, looser than the program's default, on 4 k-points with a Gaussian smearing of 0.25 eV. Each energy is a single point on 28 k-points, at a smearing of 0.15 eV, with a search for lower electronic states, extrapolated to no smearing. In those the program solves a few k-points and interpolates to the rest, which isn't its default, and the search's trials take a coarser mesh. The other cells' meshes are about as dense. The other methods are such single points on r²SCAN+rVV10's lowest structures, scaled to their own volume of Mo: rev-vdW-DF2 (390 eV, lengths × 1.0015) and RPBE+D4 (390 eV, lengths × 0.9959). Neighbours are an element's atoms up to 1.25 times as far as its nearest. A segregation energy is a form's energy less that of the guest's lowest form in the perfect crystal, so a negative one means that the interface binds it. Whether the guest would dissolve or precipitate isn't tested.", "known_errors": "In our tests on 6 cases at interfaces, twice the area moved the lowest segregation energy by 0.04 eV on average (8% of the mean size, and at most 0.11 eV), and the change in the work of separation by 0.07 eV on average (8% of the mean size, and at most 0.18 eV). Harder searches on other potentials found a form over 0.05 eV lower, in the bulk or at the interface, in none of 20 random cases, and on the faces in 4 of 20. None of those tests had a compound wire or SiO2. ", "lab_check": "Too few measurements could be compared to pass or fail our segregation energies at interfaces. Against the only one, a loosely measured enthalpy at Al's interface with Al₂O₃, r²SCAN bound the guest too weakly, by 57% of the measured size.", "clean_interface": {"method": "r²SCAN+rVV10", "surface_cells_of_wire_and_partner": [16, 22], "angle_between_their_shortest_lattice_vectors_deg": 6.2, "wire_strain_percent": 0, "partner_principal_strains_percent": [-0.1, -2.6], "wire_thickness_A": 13.3, "partner_thickness_A": 5.9, "wire_atoms_in_a_full_layer": 16, "wire_atoms_added_at_the_interface": 0, "wires_outer_layers": [{"atoms": 16, "spacing_from_the_partners_first_layer_A": 2.43}], "pairs_across_the_interface": {"Mo-C": {"shortest_A": 2.25, "within_2.76_A": {"pairs_per_nm2": 33.1, "mean_A": 2.51}}}, "work_of_separation_J_m2": 0.99, "work_of_parting_one_layer_within_the_wire_J_m2": 6.68, "found_by": "learned potentials' searches over translations and the number of the wire's atoms, with the lowest forms relaxed in r²SCAN+rVV10. The orientation and termination were chosen, and the interface was kept sharp."}, "doubts": ["Some of these results are doubtful; see the notes after them."], "in_the_perfect_crystal": [{"form": "in place of Mo", "r²SCAN+rVV10": {"site_without_the_guest": {"neighbours": "14 Mo at a mean 2.90 Å", "Voronoi_volume_A3": 15.5}, "guest_to_neighbours_A": {"Mo": [2.78, 2.78, 2.78, 2.78, 2.78, 2.78, 2.78, 2.78, 3.11, 3.11, 3.11, 3.11, 3.11, 3.11]}, "guest_Voronoi_volume_A3": 16.1, "largest_move_of_the_host_A": 0.06, "guest_Bader_charge_e": -0.62, "guest_Hirshfeld_moment_muB": 0.0}, "rev-vdW-DF2": {"guest_Hirshfeld_moment_muB": 0.0}, "RPBE+D4": {"guest_Hirshfeld_moment_muB": 0.0}}], "at_the_interface": [{"form": "in place of Mo, 1.2 Å from the plane", "such_places_per_nm2": 0.89, "r²SCAN+rVV10": {"site_without_the_guest": {"neighbours": "10 Mo at a mean 2.86 Å and 9 C at a mean 3.31 Å", "Voronoi_volume_A3": 16.4}, "guest_to_neighbours_A": {"Mo": [2.76, 2.77, 2.81, 2.81, 2.82, 2.86, 3.07, 3.1, 3.11, 3.11], "C": [3.07, 3.07, 3.12, 3.21, 3.26, 3.37, 3.56, 3.59, 3.67, 3.79]}, "guest_Voronoi_volume_A3": 17.6, "largest_move_of_the_host_A": 0.16, "guest_Bader_charge_e": -0.44, "guest_Hirshfeld_moment_muB": 0.0, "segregation_energy_eV": -1.39}, "rev-vdW-DF2": {"guest_Hirshfeld_moment_muB": 0.0}, "RPBE+D4": {"guest_Hirshfeld_moment_muB": 0.0}}, {"form": "in place of Mo, 1.2 Å from the plane (the roomiest site)", "such_places_per_nm2": 0.89, "r²SCAN+rVV10": {"site_without_the_guest": {"neighbours": "10 Mo at a mean 2.86 Å and 10 C at a mean 3.43 Å", "Voronoi_volume_A3": 16.6}, "guest_to_neighbours_A": {"Mo": [2.76, 2.78, 2.81, 2.81, 2.82, 2.85, 3.08, 3.09, 3.12, 3.12], "C": [3.1, 3.12, 3.13, 3.15, 3.31, 3.33, 3.62, 3.64, 3.66, 3.68]}, "guest_Voronoi_volume_A3": 17.7, "largest_move_of_the_host_A": 0.13, "guest_Bader_charge_e": -0.44, "guest_Hirshfeld_moment_muB": 0.0, "segregation_energy_eV": -1.38}}, {"form": "in place of Mo, 1.2 Å from the plane", "such_places_per_nm2": 0.89, "r²SCAN+rVV10": {"site_without_the_guest": {"neighbours": "5 C at a mean 2.86 Å and 10 Mo at a mean 2.89 Å", "Voronoi_volume_A3": 15.6}, "guest_to_neighbours_A": {"Mo": [2.75, 2.76, 2.8, 2.81, 2.82, 2.85, 3.06, 3.11, 3.11, 3.12], "C": [2.96, 3.04, 3.06, 3.18, 3.31, 3.39, 3.42, 3.55, 3.62]}, "guest_Voronoi_volume_A3": 17.3, "largest_move_of_the_host_A": 0.37, "guest_Bader_charge_e": -0.44, "guest_Hirshfeld_moment_muB": 0.0, "segregation_energy_eV": -1.24}}, {"form": "in place of Mo, 1.2 Å from the plane", "such_places_per_nm2": 0.89, "r²SCAN+rVV10": {"site_without_the_guest": {"neighbours": "4 C at a mean 2.77 Å and 10 Mo at a mean 2.88 Å", "Voronoi_volume_A3": 15.4}, "guest_to_neighbours_A": {"Mo": [2.76, 2.77, 2.78, 2.81, 2.82, 2.84, 3.0, 3.13, 3.16, 3.24], "C": [2.92, 2.96, 3.14, 3.19, 3.28, 3.29, 3.4, 3.48]}, "guest_Voronoi_volume_A3": 17.3, "largest_move_of_the_host_A": 0.5, "guest_Bader_charge_e": -0.43, "guest_Hirshfeld_moment_muB": 0.0, "segregation_energy_eV": -1.12}}], "lowest_form": {"segregation_energy_eV": {"r²SCAN+rVV10": -1.39, "rev-vdW-DF2": -1.3, "RPBE+D4": -1.32}, "agreement": "The methods agree on the sign. In r²SCAN+rVV10, rev-vdW-DF2 and RPBE+D4 the interface binds the guest. They span 0.09 eV, or 6% of the largest."}, "cohesion": {"method": "The cell is parted between its two materials by 13 Å of vacuum, with a dipole correction, and relaxed. The change in the work of separation is the guest's energy on the faces less that in its lowest form at the interface (Rice and Wang's measure), so a positive one strengthens it and a negative one embrittles it. This is ideal brittle parting, with no plasticity, and it matters only as far as the guest gathers there. r²SCAN+rVV10 relaxed 6 of the potential's forms on the faces. The two materials stay joined at the cell's second interface.", "lab_check": "This sort missed its lab check, of the sign of a guest's effect on adhesion. With the guest in the lowest form that counted on either face, r²SCAN (in some cases r²SCAN+rVV10) had the right sign in 12 of 13 cases where it lowers a measured adhesion, and in 6 of 11 where it raises one (3 of 11 before we found values on oxides' faces unsound, and stopped counting them). With the guest kept on the wire's face those were 9 of 13 and 9 of 11. Most of the measurements are loose, and a bare face can be far more reactive than a real one.", "doubts": ["Some of these results are doubtful; see the notes after them."], "with_the_guest_on_the_face_of_the_wire": {"form": "added, 2.2 Å beyond the outermost plane of the face of Mo", "r²SCAN+rVV10": {"guest_to_neighbours_A": {"Mo": [2.73, 2.74, 3.09, 3.09]}, "largest_move_of_the_host_A": 0.16, "guest_Bader_charge_e": -0.25, "guest_Hirshfeld_moment_muB": 0.0, "change_in_work_function_eV": -0.26, "segregation_energy_eV": -1.88}, "rev-vdW-DF2": {"guest_Hirshfeld_moment_muB": 0.0}, "RPBE+D4": {"guest_Hirshfeld_moment_muB": 0.0}, "change_in_work_of_separation_eV_per_guest": {"r²SCAN+rVV10": -0.48, "rev-vdW-DF2": -0.56, "RPBE+D4": -0.48}, "at_this_coverage": {"r²SCAN+rVV10": {"J_m2": -0.07, "percent_of_the_clean_work": -6.9}}, "agreement": "The methods agree on the sign. In r²SCAN+rVV10, rev-vdW-DF2 and RPBE+D4 it lowers the work of separation of the interface. They span 0.08 eV, or 14% of the largest."}, "with_the_guest_on_the_face_of_the_other_material": {"form": "added, 2.6 Å beyond the outermost plane of the face of C", "r²SCAN+rVV10": {"guest_to_neighbours_A": {"C": [2.57, 2.93, 3.01, 3.04]}, "largest_move_of_the_host_A": 0.16, "guest_Bader_charge_e": 0.03, "guest_Hirshfeld_moment_muB": 0.82, "change_in_work_function_eV": 0.43, "segregation_energy_eV": 0.87}, "rev-vdW-DF2": {"guest_Hirshfeld_moment_muB": 0.76}, "RPBE+D4": {"guest_Hirshfeld_moment_muB": 0.77}, "change_in_work_of_separation_eV_per_guest": {"r²SCAN+rVV10": 2.26, "rev-vdW-DF2": 2.08, "RPBE+D4": 2.05}, "at_this_coverage": {"r²SCAN+rVV10": {"J_m2": 0.32, "percent_of_the_clean_work": 32.7}}, "agreement": "The methods agree on the sign. In r²SCAN+rVV10, rev-vdW-DF2 and RPBE+D4 it raises the work of this parting, which isn't the easiest. They span 0.21 eV, or 9% of the largest."}, "notes_on_the_results": {"doubts": ["The host's moves on the faces count from a stored cell, which moves by up to 0.4 Å with no guest.", "In RPBE+D4, on the faces, the program questioned a state or an energy (dispersion_reference_change)."]}}, "structure": {"about": "The lowest form at the interface, relaxed in r²SCAN+rVV10, in Å, from the guest outwards. The interface is normal to z.", "cell": [[1.815, 10.267, 0.0], [-9.982, 5.133, 0.0], [1.536, -0.864, 19.158]], "atoms": "Ag 0.00 0.00 0.00; Mo 0.90 1.34 -2.25; Mo -0.95 -1.28 -2.27; Mo 0.93 -2.65 -0.11; Mo 2.81 0.01 -0.03; Mo -2.81 0.03 -0.04; Mo -0.93 2.70 0.01; C -1.20 -0.39 2.80; Mo 1.77 -1.26 -2.17; C -0.81 0.94 2.81; Mo -1.80 1.28 -2.18; Mo 1.79 2.55 -0.01; Mo -1.80 -2.54 -0.05; C 0.57 1.24 2.81; C 1.54 0.23 2.81; C -0.24 -1.39 2.94; C 1.15 -1.09 2.98; C -2.54 -0.69 2.40; C -1.76 1.93 2.47; C 0.96 2.54 2.47; C 2.88 0.52 2.41; C -0.62 -2.71 2.68; C 2.12 -2.10 2.82; C -2.94 -2.02 2.20; C -3.14 1.63 2.28; C -3.54 0.30 2.26; C -1.36 3.25 2.32; C 0.01 3.56 2.32; C -1.95 -3.01 2.30; C 2.32 2.87 2.32; C 3.28 1.86 2.21; Mo 3.59 -2.54 -0.03; Mo 0.01 -3.83 -2.21; Mo 3.60 1.29 -2.23; Mo -0.01 0.02 -4.44; Mo -0.02 3.86 -2.20; Mo -3.63 -1.24 -2.25; Mo -3.66 2.58 -0.07; C 3.86 -0.47 2.30; C 0.35 -3.72 2.72; C 3.47 -1.80 2.48; C 1.72 -3.43 2.79; Mo -0.94 -5.11 -0.03; Mo -4.55 -2.51 -0.13; Mo 4.51 -1.28 -2.24; Mo -2.71 -3.83 -2.24; Mo 0.90 -2.56 -4.45; Mo 2.72 -3.84 -2.23; Mo 4.54 2.56 -0.10; Mo 2.71 0.01 -4.45; Mo 2.71 3.88 -2.19; Mo -0.93 2.58 -4.45; Mo -2.74 0.03 -4.46; Mo -4.56 1.30 -2.24; Mo -2.74 3.86 -2.26; C -2.33 4.26 2.12; C -4.34 -2.33 2.09; C -4.13 2.63 2.19; C -2.36 -4.35 2.12; C -4.94 0.00 2.18; C 0.42 4.90 2.26; Mo 1.80 2.58 -4.44; Mo -1.83 -2.55 -4.45; Mo 1.78 -5.18 -0.02; Mo -1.85 5.22 -0.11; C 4.66 2.18 2.15; C -0.04 -5.03 2.43; C 5.25 -0.16 2.15; C 4.45 -2.79 2.31; C 2.68 -4.43 2.54; C -3.73 3.97 2.07; C -0.17 -0.04 5.87; C -5.34 -1.33 2.06; C 0.23 1.29 5.87; C -1.55 -0.35 5.87; C 5.66 1.17 2.04; C 0.82 -1.04 5.98; C -0.75 2.30 5.67; C 4.05 -4.13 2.33; Mo 3.60 -2.54 -4.44; C -1.96 -1.70 5.72; C -2.52 0.66 5.71; C -1.93 5.59 2.12; Mo -3.64 2.58 -4.44; C -2.11 2.00 5.64; C 1.62 1.59 5.94; C 0.42 -2.38 5.91; C 2.22 -0.75 5.98; C 2.62 0.59 5.88; C -0.97 -2.69 5.85; C 0.92 -6.06 2.37; C -3.30 -1.99 5.35; C 2.28 -5.75 2.36; C -0.35 3.63 5.57; Mo 4.50 -5.09 -0.09; C -3.87 0.33 5.59; Mo -0.93 -1.27 -6.66; Mo 0.89 1.29 -6.66; C 2.02 2.92 5.85; Mo 4.51 2.58 -4.46; Mo -4.53 5.13 -0.11; Mo 0.90 5.14 -4.45; Mo -4.55 -2.55 -4.46; C -4.27 -0.99 5.33; C 3.21 -1.75 5.87; C -3.07 3.01 5.53; Mo 1.79 -5.12 -4.46; C 1.42 -3.38 5.99; Mo 1.81 -1.27 -6.67; Mo -1.84 1.30 -6.67; C 1.03 3.92 5.77; Mo -1.82 5.15 -4.46; Mo -5.46 0.02 -4.46; C 4.01 0.89 5.76; C -1.37 -4.02 5.68; C -3.69 -3.31 5.14; C -1.31 4.62 5.29; C 2.81 -3.08 5.91; C -2.68 4.33 5.25; C 3.42 3.22 5.78; C 4.41 2.23 5.61; C -2.92 6.60 1.99; C 4.99 -0.10 5.64; C 4.59 -1.43 5.82; C 1.02 -4.71 5.89; C -0.38 -5.01 5.80; Mo 3.61 -6.39 -2.26; Mo -0.02 -3.83 -6.67; C -4.42 2.69 5.69; Mo -0.01 3.85 -6.67; Mo 3.61 1.30 -6.68; Mo -3.65 -1.27 -6.68; Mo -3.65 6.43 -2.29; C 3.25 -6.76 2.14; C 3.79 -4.09 5.72; C -0.91 5.95 5.31; Mo -0.27 0.40 8.13; Mo 2.71 -3.84 -6.68; Mo 4.53 -1.28 -6.69; Mo 2.71 3.86 -6.68; Mo -2.74 -3.84 -6.68; Mo -2.75 3.86 -6.68; Mo -4.56 5.15 -4.46; Mo -4.56 1.30 -6.68; C 5.76 2.52 5.27; C -3.65 5.33 5.27; C 2.01 -5.71 5.80; Mo 0.61 -2.17 8.15; Mo 2.42 0.45 8.14; C 3.39 -5.42 5.62; C 5.15 -3.79 5.68; Mo -3.01 0.42 8.04; Mo -2.13 -2.12 8.07; Mo -1.22 2.97 8.05; Mo 1.51 3.00 8.12; Mo -0.02 0.01 -8.85; C -3.26 6.66 5.10; Mo 3.30 -2.11 8.13; Mo 0.89 -2.56 -8.86; Mo -0.93 2.58 -8.87; Mo 2.73 0.02 -8.90; Mo -2.77 0.00 -8.89; C 4.35 -6.41 5.32; Mo -1.24 -4.69 8.09; Mo -1.86 -2.57 -8.89; Mo -3.94 3.00 8.03; Mo 1.81 2.59 -8.90; Mo 1.51 -4.73 8.13; Mo 5.15 0.40 8.04; Mo 4.26 2.98 8.07; Mo -4.84 -2.14 8.12; Mo 3.61 -6.41 -6.69; Mo 3.61 -2.56 -8.93; Mo -3.65 6.43 -6.69; Mo -3.65 2.58 -8.94; Mo -2.11 5.57 8.12; Mo 4.23 -4.68 8.06; Mo 0.89 5.14 -8.89; Mo 4.52 2.59 -8.92; Mo -4.57 -2.57 -8.91; Mo 1.79 -5.12 -8.90; Mo -1.83 5.13 -8.90; Mo -5.48 0.01 -8.93; Mo -4.54 5.14 -8.93"}, "notes_on_the_results": {"doubts": ["In RPBE+D4, at the interface, the program questioned a state or an energy (dispersion_reference_change)."]}, "run_times": ["r²SCAN+rVV10 stresses of the perfect crystal, for its lattice, in the DFT code (1 atoms): 11 s on 16 vCPUs (AMD EPYC).", "relaxations with the learned potential PET-MAD, which propose the guest's sites, 3 runs (128 to 184 atoms): 102 to 456 s each on 16 vCPUs (AMD EPYC).", "r²SCAN+rVV10 relaxation, 17 runs (128 to 184 atoms): 210 to 1,632 s each on 8 vCPUs (AMD EPYC, AMD EPYC 9755, Intel Xeon).", "r²SCAN+rVV10 single point, with a search for lower electronic states, in the DFT code (128 atoms): 28 s on one H200.", "r²SCAN+rVV10 single point, with a search for lower electronic states, in the DFT code, 5 runs (128 to 184 atoms): 476 to 1,359 s each on 16 vCPUs (AMD EPYC, AMD EPYC 9755, Intel Xeon, Intel Xeon Platinum 8488C).", "rev-vdW-DF2 stresses of the perfect crystal, for its lattice, in the DFT code (1 atoms): 12 s on 16 vCPUs (AMD EPYC).", "rev-vdW-DF2 single point, with a search for lower electronic states, in the DFT code, 3 runs (128 to 184 atoms): 175 to 389 s each on 16 vCPUs (AMD EPYC, AMD EPYC 9755, Intel Xeon).", "RPBE+D4 stresses of the perfect crystal, for its lattice, in the DFT code (1 atoms): 9 s on 16 vCPUs (AMD EPYC).", "RPBE+D4 single point, with a search for lower electronic states, in the DFT code, 3 runs (128 to 184 atoms): 310 to 660 s each on 16 vCPUs (AMD EPYC 9755, Intel Xeon).", "r²SCAN+rVV10 single point, with a search for lower electronic states, in the DFT code, 6 runs (184 to 185 atoms): 36 to 125 s each on one H100.", "rev-vdW-DF2 single point, with a search for lower electronic states, in the DFT code, 5 runs (184 to 185 atoms): 29 to 61 s each on one H100.", "RPBE+D4 single point, with a search for lower electronic states, in the DFT code, 5 runs (184 to 185 atoms): 31 to 59 s each on one H100.", "r²SCAN+rVV10 relaxation, 4 runs (184 to 185 atoms): 24 to 54 s each on one H100.", "r²SCAN+rVV10 relaxation, 6 runs (184 to 185 atoms): 695 to 1,898 s each on 16 vCPUs (AMD EPYC, Intel Xeon)."]}